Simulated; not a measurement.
{"formula": "Mn2Pt9Sb", "space_group": "P4/mmm", "property": "orbital make-up of the electronic states", "method": {"name": "r²SCAN, with Löwdin's projections of the states", "program": "our DFT code", "known_error": "In our tests on 61 crystals, our DFT code and VASP agreed within 0.05 eV on a centre and 1 point on a share nine times in ten, but another choice of orbitals often changes a share by 10 to 60% of itself, and typically moves a centre by 0.1 eV, or by 0.3 for an early metal's d and 0.7 for a metal's p."}, "notes": ["Our DFT code projects the states on free atoms' orbitals, made orthogonal by Löwdin's method, and our own script averages over energy, so counts and shares are approximate.", "A shell's centre is the mean energy of the middle 80% of its filled states, over all its element's atoms, and its marks are the means around their 10% and 90% points. Its count includes its share of the bonds, so a formally empty shell has one too.", "Energies are from the Fermi level, and states are counted down to −12 eV, or −17 for Sb 5s and Sb 5p. A shell may have gaps between its marks, so its centre is a mean and needn't be a level. Weight in a distant band can pull a mark far out, and the centre too.", "Densities of states are of both spins, and are converged to about 5%, except beside narrow peaks and in dips. Those at the Fermi level are averaged over about 0.1 eV, so beside a steep edge they take in its tail.", "The rest of the states lies in shells that aren't named, such as most elements' outer s, or in no orbital, as between the atoms. Most metals' empty p shells aren't projected on, so their neighbours' counts and shares take in part of that weight.", "These states are calculated without spin–orbit coupling, which would split Pt 5d and Sb 5p.", "The remaining notes are on the crystal's structure and ground state.", "r²SCAN can give a metal moments that are too large, or that the real one lacks, and can choose the wrong order."], "values": {"filled_shells": {"Mn 3d": {"electrons_per_atom": 5.5, "centre_eV": -2.85, "lower_mark_eV": -5.2, "upper_mark_eV": -0.9}, "Pt 5d": {"electrons_per_atom": 9.0, "centre_eV": -3.44, "lower_mark_eV": -5.9, "upper_mark_eV": -1.0}, "Sb 5s": {"electrons_per_atom": 1.7, "centre_eV": -10.07, "lower_mark_eV": -12.5, "upper_mark_eV": -1.5}, "Sb 5p": {"electrons_per_atom": 3.0, "centre_eV": -5.76, "lower_mark_eV": -8.0, "upper_mark_eV": -1.8}}, "states_at_the_fermi_level_per_eV_per_atom": 0.71, "mean_states_per_eV_per_atom_in_ranges_from_the_fermi_level": {"−1.5 to 0 eV": 0.97, "−0.3 to 0 eV": 0.75, "0 to 0.3 eV": 0.56, "0 to 1.5 eV": 0.4}, "shares_at_the_fermi_level_percent": {"Pt 5d": 81, "Mn 3d": 5, "Sb 5p": 2, "Sb 5s": 1, "the rest": 12}, "states_at_the_fermi_level_per_eV_per_atom_of_its_element": {"Mn 3d": 0.2, "Pt 5d": 0.76, "Sb 5s": 0.049, "Sb 5p": 0.21}}, "structure": {"cell": {"a": 3.946, "c": 11.966}, "sites": [["Mn", "2g", 0, 0, 0.3399], ["Pt", "1c", 0.5, 0.5, 0], ["Pt", "2e", 0, 0.5, 0.5], ["Pt", "2h", 0.5, 0.5, 0.3375], ["Pt", "4i", 0, 0.5, 0.176], ["Sb", "1a", 0, 0, 0]], "relaxed_in": "r²SCAN", "starting_structure": "a calculated one from the Alexandria database"}, "ground_state": {"method": "r²SCAN", "program": "our DFT code", "energy_above_hull_meV_per_atom": 32, "magnetic_order": "antiferromagnetic"}, "notes_on_the_results": {"notes": ["Within 1.5 eV of the Fermi level the density of states, per eV and atom and averaged over about 0.1 eV, is highest (1.23) at −1.20 eV. Within 1.5 eV of the Fermi level it is lowest (0.21) at +0.65 eV."]}, "run_times": {"this_property": ["Our DFT code, r²SCAN single point with density of states (24 atoms, 243 k-points, 867-point k-mesh for the density of states, spin-polarised): 2.1 min on 16 vCPUs (Intel Xeon)."]}}